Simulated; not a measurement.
{"formula": "MnRh2", "space_group": "Pnma", "property": "magnetocrystalline anisotropy and orbital moments", "method": {"name": "r²SCAN with spin–orbit coupling, in the projected form, by second variation, summed by tetrahedra, without the spins' canting", "program": "dft", "known_error": "On 20 ferromagnetic metals in our tests, given their measured structures and orders, it had the measured easy direction for 16 and the anisotropy constant within a factor of two for 10, but another order can reverse its sign. r²SCAN has no unique form for spins that can tilt. On 60 random magnets with small cells, in the DFT code but with smearing, older PAW data and coarser k-meshes, the spin–orbit part in its multicollinear form, which we trust less, differed from the projected form's by a median of 21%, and had the other sign for 6."}, "notes": ["In the calculated order, spins are opposed in all of the Mn–Mn pairs at 2.78 Å and in none at 3.71 Å. The real crystal's pattern can be another.", "The anisotropy is for 0 K, and includes the dipolar energy. We haven't tested the orbital moments against measurements.", "An element's sites are numbered as they come in the structure.", "The remaining notes are on the crystal's structure and ground state.", "r²SCAN can give a metal moments that are too large, or that the real one lacks, and can choose the wrong order.", "r²SCAN's large moments on Mn made several metals' volumes over 5% too large in our tests."], "structure": {"cell": {"a": 5.351, "b": 3.848, "c": 7.991}, "sites": [["Mn", "4c", 0.1324, 0.25, 0.0892], ["Rh", "4c", 0.1158, 0.25, 0.7538], ["Rh", "4c", 0.1322, 0.25, 0.4174]], "relaxed_in": "r²SCAN", "starting_structure": "a calculated one from the Alexandria database"}, "values": {"anisotropy_constant_MJ_per_m3": 1.77, "anisotropy_energy_meV_per_magnetic_atom": 0.45, "easy_axis": "a", "hard_axis": "b", "direction_is_clear_of_the_k_point_error": true, "orbital_moments_μB": {"spins along a": {"Mn": 0.026, "Rh1": -0.036, "Rh2": -0.002}, "spins along c": {"Mn": 0.021, "Rh1": -0.019, "Rh2": 0.02}}}, "ground_state": {"method": "r²SCAN", "program": "dft", "energy_above_hull_meV_per_atom": 18, "magnetic_order": "antiferromagnetic"}, "notes_on_the_results": {"notes": ["Spin–orbit coupling is added to the collinear state by second variation. In r²SCAN the spin moments within atomic spheres are Mn ±3.68, Rh1 ±0.05, Rh2 ±0.06 μB.", "The easiest direction is a. Spins along c cost 0.45 meV per magnetic atom more, and along b, the hardest, 0.57. The barrier between the first two is K = 1.77 MJ/m³, to within about 0.08 from the k-points and how they are summed.", "In meV per magnetic atom, the energy along c less that along a is made of +0.43 from spin–orbit coupling in second variation with smearing, +0.00 from removing the smearing and +0.03 from the dipolar fields between the atoms (without a sample's shape). Half the change in each element's spin–orbit energy is Mn +0.06, Rh +0.36. That splits what two elements cause together equally between them, and would add up to the first part if second order were exact.", "Orbital moments are means over a site's atoms, projected on orthogonalised (Löwdin) atomic orbitals, in second variation, and positive where parallel to the atom's spin.", "The dipolar part is summed over the spin density of the run without spin–orbit coupling. It leaves out each atom's field on itself, taking an atom to be all the points that lie nearest to it.", "In its projected form, r²SCAN sees the spin density only along the direction that is being tested, so a tilt of the spins away from that direction has no exchange field. Symmetry lets the spins cant when they lie along some of these directions. The projected form leaves out the energy of that canting, which can exceed the whole anisotropy, and reverse its sign.", "The finest k-mesh has 6,912 points. The directions' energies are summed on it by tetrahedra, which have no smearing but converge more slowly with the k-mesh. The density, the spin and orbital moments and the elements' shares have a Gaussian smearing of 0.1 eV. The PAW data and the cutoff, of 528 eV, are the defaults of the DFT code."]}, "run_times": {"this_property": ["r²SCAN single point (12 atoms, 256 k-points, spin-polarised): 37 s on 8 vCPUs (Intel Xeon).", "NumPy and SciPy, dipolar sum over the spin density: 6 s on 8 vCPUs (Intel Xeon).", "r²SCAN single point with force-theorem magnetic anisotropy, continued from the converged state, 2 runs (12 atoms, 256 k-points, spin-polarised): 12 min (2,048-point k-mesh for the non-self-consistent bands) and 22 min (6,912-point k-mesh for the non-self-consistent bands) on 8 vCPUs (Intel Xeon).", "Together these used 4.5 vCPU-hours."]}}